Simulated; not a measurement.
{"formula": "Y3WO6(BO3)", "space_group": "P6_3", "property": "band gap under pressure", "method": {"name": "r²SCAN, from cells of slightly less and more volume with the shape and atoms relaxed, at 0 K", "program": "dft", "known_error": "In our tests of r²SCAN on nine mostly stiff crystals without moments, the gap's dE/d ln V was on average 1.0 eV from the measured one and its dE/dP 7 meV per GPa, though a soft crystal's error per GPa can be many times that."}, "notes": ["The slopes leave out spin–orbit coupling, which can change them.", "The remaining notes are on the crystal's structure and ground state.", "In a wide-gap oxide of Ti, V, Nb, Ta, Mo or W, the gap in r²SCAN is typically 0 to 15% below the measured edge of absorption, by our tests."], "caution": "Some of these results are doubtful; see the notes after them.", "values": {"gap_slope_with_pressure_meV_per_GPa": null, "gap_slope_with_log_volume_eV": null, "least_direct_gap_slope_with_log_volume_eV": null, "hydrostatic_bulk_modulus_GPa": 124}, "structure": {"cell": {"a": 8.467, "c": 5.341}, "sites": [["Y", "6c", 0.0822, 0.3579, 0], ["W", "2b", "1/3", "2/3", 0.4587], ["B", "2a", 0, 0, 0.3329], ["O", "6c", 0.0556, 0.1819, 0.3424], ["O", "6c", 0.1331, 0.6175, 0.2252], ["O", "6c", 0.1982, 0.733, 0.6668]], "relaxed_in": "r²SCAN", "starting_structure": "a guess, made by putting other elements into another crystal's structure, and relaxing or resizing it with learned potentials"}, "ground_state": {"method": "r²SCAN", "program": "dft", "energy_above_hull_meV_per_atom": 9, "band_gap_eV": 3.82, "band_gap_with_spin_orbit_eV": 3.79, "magnetic_order": "none"}, "notes_on_the_results": {"notes": ["With 2% less and more volume (steps of 0.02 in ln V), and the shape and atoms relaxed, the pressure changes by +2.79 and −2.17 GPa, which is a bulk modulus of 124 GPa. Each 1% of volume changes a by 0.36% and c by 0.29%.", "The r²SCAN gap changes by +17 meV when squeezed and by −30 meV when stretched. Those make no single slope. The squeezed side alone gives a dE/d ln V of −0.83 eV and the stretched side −1.49, and neither counts as a result.", "The least direct gap changes by +30 meV when squeezed and by −85 meV when stretched. Those make no single slope. The squeezed side alone gives a dE/d ln V of −1.50 eV and the stretched side −4.23, and neither counts as a result."]}, "run_times": {"this_property": ["r²SCAN relaxation in a fixed cell, 7 runs (28 atoms, 175 k-points): from 24 s (3 steps) to 39 s (6 steps) on 16 vCPUs (AMD EPYC), summing to 4.0 min.", "r²SCAN single point with band energies, 3 runs (28 atoms, 45 k-points): from 12 s (bands at 28 k-points) to 15 s (bands at 29 k-points) on 16 vCPUs (AMD EPYC), summing to 42 s.", "Together these used 75 vCPU-minutes."]}}